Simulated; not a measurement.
{"formula": "Sc4In2O", "space_group": "I4/mmm", "property": "surface energy and work function", "of": {"face": "(0 0 1)", "termination": "Sc, with In at 0.30 Å beneath it as cut"}, "method": {"name": "r²SCAN on a slab", "program": "dft", "known_error": "In our r²SCAN tests, work functions were 0.2 eV too low on average and up to 0.7 (37 faces of 16 crystals), and five elements' mean surface energies within 21% of measurement; compounds' are untested."}, "notes": ["The surface stress is rough: in our test on one face of a metal, it went from 0.8 to 1.9 N/m with the mesh and the thickness.", "The cut breaks 10.7 Sc–In (3.02 Å) bonds per nm², for the two new faces together.", "The slab is bare and stoichiometric. A learned potential (PET-OMat) chose its cut and starting positions, from which r²SCAN relaxed it. A reconstruction may have been missed, and no other thickness was tried."], "caution": "The crystal's structure or ground state is in some doubt; see the notes after the results.", "structure": {"cell": {"a": 4.329, "c": 15.281}, "sites": [["Sc", "4c", 0, 0.5, 0], ["Sc", "4e", 0, 0, 0.1609], ["In", "4e", 0, 0, 0.3588], ["O", "2a", 0, 0, 0]], "relaxed_in": "r²SCAN", "starting_structure": "a calculated one from the Alexandria database", "slab": {"atoms": 14, "thickness_A": 15.3, "surface_cell": {"a": 4.33, "b": 4.33, "gamma": 90.0}}}, "values": {"surface_energy_J_per_m2": 0.77, "work_function_eV": 3.62, "tensile_surface_stress_averaged_over_directions_N_per_m": 0.3, "outer_atoms_move_out_from_slab_middle_A": {"Sc": -0.12}}, "ground_state": {"method": "r²SCAN", "program": "dft", "energy_above_hull_meV_per_atom": 54, "magnetic_order": "none"}, "notes_on_the_results": {"notes": ["The remaining notes are on the crystal's structure and ground state.", "The ground state's bands, in r²SCAN, touch or overlap only slightly, and that functional can close a real gap."]}, "run_times": {"this_property": ["The learned potential PET-OMat, first guess at the structure, which DFT may not use (7 atoms): 9 s on 4 vCPUs (AMD EPYC).", "The learned potential PET-OMat, screening and relaxations of candidate slabs, 3 runs (at most 112 atoms): from 57 s (1 face) to 4.3 min (13 faces) on 16 vCPUs (AMD EPYC), summing to 6.3 min.", "r²SCAN relaxation in a fixed cell (14 atoms, 81 k-points, cell with vacuum, 5 steps): 38 s on 4 vCPUs (Intel Xeon Platinum 8488C).", "r²SCAN single point, 2 runs: 33 s (7 atoms, 1,521 k-points) and 46 s (14 atoms, 169 k-points, cell with vacuum) on 4 vCPUs (Intel Xeon).", "r²SCAN relaxation in a fixed cell, 4 runs (cell with vacuum): from 2.1 min (28 atoms, 45 k-points, 5 steps) to 3.0 min (56 atoms, 27 k-points, 6 steps) on 16 vCPUs (Intel Xeon), summing to 10 min.", "r²SCAN single point, 6 runs: from 40 s (14 atoms, 832 k-points) to 2.9 min (56 atoms, 52 k-points, cell with vacuum) on 16 vCPUs, summing to 10 min.", "r²SCAN single point, 2 runs (7 atoms): 2.9 min (1,456 k-points) and 3.1 min (1,560 k-points) on 4 vCPUs (Intel Xeon).", "Together these used 7.7 vCPU-hours.", "These runs were for 5 cuts of its faces together."]}}